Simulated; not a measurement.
{"formula": "MgNiIr2", "space_group": "Cm", "property": "plasma frequency and Fermi velocity", "method": {"name": "r²SCAN", "program": "The DFT code and BoltzTraP2 26.3.1", "known_error": "In our tests on 28 metals, its plasma frequencies missed the measured ones by 13% in the median and were mostly too high, most of all in the magnets Fe and FeSn, at 1.7 and 2.6 times the measured."}, "notes": ["BoltzTraP2 interpolated the bands from 1018 irreducible k-points. The sums over the Fermi surface are at 300 K, without spin–orbit coupling. The plasma frequency is Drude's, unscreened. All electrons are taken to have one mean free path λ, which isn't calculated. Correlations that make electrons heavier are left out."], "structure": {"cell": {"a": 8.986, "b": 2.753, "c": 4.531, "beta": 100.87}, "sites": [["Mg", "2a", 0, 0, 0], ["Ni", "2a", 0.2451, 0, 0.7859], ["Ir", "2a", 0.503, 0, 0.5027], ["Ir", "2a", 0.7586, 0, 0.3121]], "relaxed_in": "r²SCAN", "starting_structure": "a calculated one from the Alexandria database"}, "values": {"plasma_frequency_eV": 4.44, "rms_fermi_velocity_1e5_m_per_s": 4.21, "resistivity_times_mean_free_path_1e-16_ohm_m2": 11.3, "lowest_plasma_frequency_eV": 3.29, "highest_plasma_frequency_eV": 5.78, "resistivity_times_mean_free_path_along_best_axis_1e-16_ohm_m2": 7.36, "resistivity_times_mean_free_path_along_worst_axis_1e-16_ohm_m2": 18.0}, "ground_state": {"method": "r²SCAN", "program": "dft", "energy_above_hull_meV_per_atom": 110, "magnetic_order": "none"}, "notes_on_the_results": {"notes": ["The plasma frequency is 5.78 eV along b, 3.86 at 17° from [10−1] and 3.29 at 20° from [101], with a root mean square of 4.44. On their own k-mesh, these sums have 0.58 states per eV and atom at the Fermi level.", "The resistivity times λ is 7.36 × 10⁻¹⁶ Ω m² along b, 13.6 at 13° from [10−1] and 18.0 at 24° from [101], with a harmonic mean of 11.3."]}, "run_times": {"this_property": ["r²SCAN single point with band energies, 2 runs (4 atoms, 960 k-points): 30 s (bands at 348 k-points) and 34 s (bands at 320 k-points) on 4 vCPUs (Intel Xeon).", "r²SCAN single point with band energies (4 atoms, 960 k-points, bands at 1,018 k-points): 14 s on 16 vCPUs (Intel Xeon).", "BoltzTraP2, band interpolation and Boltzmann transport, 2 runs (4 atoms, 5 bands): 4 s (348 irreducible k-points) and 6 s (1,018 irreducible k-points) on 4 vCPUs (AMD EPYC).", "Together these used 8.7 vCPU-minutes."]}}